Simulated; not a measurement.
{"formula": "Bi2MnCl8", "space_group": "C2/m", "property": "Bader charges", "method": {"name": "r²SCAN+U+rVV10 (U = 1.7 eV on Mn), with Bader's analysis of the density", "program": "our DFT code", "known_error": "In our tests on over 100 crystals, our DFT code's and VASP's mean charges of an element differed by 0.01 e in the median, and by about 0.3 e at most, in perchlorates, where our DFT code's match a calculation with all the electrons."}, "notes": ["Sites are numbered by element in the order of the structure's list, and are given only where an element's atoms differ by 0.05 e or more.", "A Bader charge is not an oxidation state: in a salt it's usually smaller, and in an alloy it also counts how the atoms share the space.", "Our own script averages the atoms' charges, and gives any maximum of the density on a bond between two like atoms of a non-metal or metalloid to those atoms.", "The values leave out spin–orbit coupling.", "The remaining notes are on the crystal's structure and ground state.", "In our tests on five chlorides and bromides, the gap in r²SCAN with a U was up to 1.5 eV too narrow.", "With spin–orbit coupling a gap in r²SCAN+U+rVV10 is usually too narrow, so it needn't be nearer the real one than the gap without.", "r²SCAN+U+rVV10 can choose the wrong magnetic order, or give one to a crystal that really has none."], "caution": "The crystal's structure or ground state is in some doubt; see the notes after the results.", "structure": {"cell": {"a": 19.57, "b": 3.89, "c": 7.309, "beta": 94.72}, "sites": [["Bi", "4i", 0.3447, 0, 0.6703], ["Mn", "2a", 0, 0, 0], ["Cl", "4i", 0.1029, 0, 0.5301], ["Cl", "4i", 0.129, 0, 0.0319], ["Cl", "4i", 0.2642, 0, 0.3157], ["Cl", "4i", 0.5087, 0, 0.2296]], "relaxed_in": "r²SCAN+U+rVV10 (U = 1.7 eV on Mn)", "starting_structure": "a calculated one from the Alexandria database"}, "values": {"mean_charges_e": {"Bi": 1.77, "Mn": 1.46, "Cl": -0.63}, "charges_of_unlike_sites_e": {"Cl1": -0.55, "Cl2": -0.66, "Cl3": -0.61, "Cl4": -0.69}, "mean_basin_volumes_Å3": {"Bi": 19.4, "Mn": 11.5, "Cl": 28.1}}, "ground_state": {"method": "r²SCAN+U+rVV10", "program": "our DFT code", "energy_above_hull_meV_per_atom": 15, "magnetic_order": "ferromagnetic", "kind_of_order_is_decided_in_this_method": false}, "notes_on_the_results": {"notes": ["The remaining notes are on the crystal's structure and ground state.", "The crystal's relaxation moved far from the starting structure.", "The magnetic order is undecided, since the lowest states are too close to rank with confidence."]}, "run_times": {"this_property": ["Our DFT code, r²SCAN+U+rVV10 single point with Bader charges (11 atoms, 144 k-points, spin-polarised): 54 s on 16 vCPUs (Intel Xeon)."]}}